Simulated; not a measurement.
{"material": "Ti₃Ga on 6H-SiC(0001)", "family": "contacts to silicon carbide", "design": {"semiconductor": "6H-SiC", "face": "(0001)", "contact": "Ti3Ga"}, "name": "Ti₃Ga on 6H-SiC(0001)", "semiconductor": "6H-SiC", "semiconductor_face": "(0001)", "contact": "Ti3Ga", "contact_structure": "relaxed from COD 1523233", "contact_space_group": "P6_3/mmc", "spin": "none, so any magnetic order is left out", "terminating_element": null, "segregated_element": null, "method": "Periodic cells of alternating semiconductor and contact, each with two interfaces and its own orientation of the contact, which takes the strain. The learned potential PET-MAD chose each cell's endings and arrangement. Our DFT code then relaxed all but the semiconductor's middle in r²SCAN (PAW, 480 eV). A barrier joins r²SCAN's Fermi level to the bulk's HSE06 band edges through the electrostatic potential in that middle, with spin–orbit coupling in the valence edge. It is the named face's, and the interface energy is the mean of that face's and the opposite one's. The interface energy is against the bulk semiconductor and the strained contact, whose strain energy is the learned potential's, at the chemical potentials given, which are in the middle of any range that is left free, and against the pure element for any added atoms. That with no reservoir has each cell at the potentials that favour it least, of those that the two crystals allow. A relaxation has settled once its forces are under 0.12 eV/Å and the next step promises under 0.03 eV, or once they are under 0.35 eV/Å and two steps have gained under 0.03 eV.", "check_against_measurements": {"summary": "This method failed its comparison with measurements on such contacts. Against 8 published barriers of cleanly laid or reacted contacts on bare 6H-SiC, it was 0.39 eV off (root mean square), and 0.18 eV too high on average. Seven more, on oxygen-covered 3C-SiC, were 0.71 eV too low. Over all 15, the difference between two contacts was 0.51 eV off, which is worse than the 0.41 eV of predicting none, and had the right sign in only 12 of 23 pairs that differ by 0.2 eV or more. Most compounds, and interface energies, are unchecked. The calculated gaps are 0.11 to 0.14 eV under the measured ones in Hara's thesis (Kyoto University). So these values are this method's, and aren't known to be a real contact's.", "properties": {}}, "notes": ["on this polar face the barrier is rough, as the potential's slope in the semiconductor's middle is followed in a straight line to the face", "every interface is clean and at 0 K; the search lets the outer 3 to 4 Å of each crystal mix, which for a reactive metal can take up most or all of the contact, as that may be only 11 Å thick", "the search is short and can miss the lowest arrangement, and the barriers have no image lowering or band bending", "the k-mesh is shifted to leave out the zone's centre, so states at a band's very edge aren't sampled; a negative barrier means that the Fermi level lies in the band, and its size is rough", "VASP supplied the band edges' small steps from the k-mesh to the true extrema, and the spin–orbit shift", "the search could add or remove outer atoms, so the element that meets the contact needn't be the one that usually ends this face"], "caution": "Some of these results are doubtful; see the notes after them.", "electron_barrier_eV": 0.74, "hole_barrier_eV": 2.17, "hse06_band_gap_eV": 2.91, "interface_energy_J_per_m2": 0.43, "interface_energy_with_no_reservoir_J_per_m2": 0.76, "values_are": "means over the cells", "cells_without_a_result": 0, "barrier_standard_error_eV": 0.19, "barrier_standard_error_is": "from the 0.27 eV by which such a contact's cells usually scatter", "chemical_potentials_against_the_elements_eV": {"Si": -0.36, "C": -0.36, "Ti": -0.24, "Ga": -0.72}, "cells": [{"contact_face": "(10-10)", "contact_strains_percent": [-0.1, -6.2], "area_angstrom2": 49.2, "formula": "C54Ga8Si54Ti28", "electron_barrier_eV": 0.75, "hole_barrier_eV": 2.16, "interface_energy_J_per_m2": 0.91, "rough_electron_barrier_at_the_opposite_face_eV": 0.38, "k_mesh": [6, 4, 1], "largest_force_eV_per_angstrom": 0.111, "relaxation_settled": true, "thickest_mixed_layer_angstrom": 0.0, "contact_atoms": 36, "contact_atoms_over_3.6_angstrom_from_the_semiconductors": 23, "structure_from_the_learned_potential": {"lattice_angstrom": [[0.0, 5.329, 0.0], [-9.23, 0.0, 0.0], [3.539, -0.048, 34.7]], "species": ["Ti", "Ti", "Ga", "Ga", "Ti", "Ti", "Ti", "Ti", "Ti", "Ti", "C", "C", "C", "C", "C", "C", "Si", "Si", "Si", "Si", "Si", "Si", "C", "C", "C", "C", "C", "C", "Si", "Si", "Si", "Si", "Si", "Si", "C", "C", "C", "C", "C", "C", "Si", "Si", "Si", "Si", "Si", "Si", "C", "C", "C", "C", "C", "C", "Si", "Si", "Si", "Si", "Si", "Si", "C", "C", "C", "C", "C", "C", "Si", "Si", "Si", "Si", "Si", "Si", "C", "C", "C", "C", "C", "C", "Si", "Si", "Si", "Si", "Si", "Si", "C", "C", "C", "C", "C", "C", "Si", "Si", "Si", "Si", "Si", "Si", "C", "C", "C", "C", "C", "C", "Si", "Si", "Si", "Si", "Si", "Si", "C", "C", "C", "C", "C", "C", "Si", "Si", "Si", "Si", "Si", "Si", "Ti", "Ti", "Ti", "Ti", "Ti", "Ti", "Ga", "Ga", "Ti", "Ti", "Ti", "Ti", "Ga", "Ga", "Ti", "Ti", "Ti", "Ti", "Ti", "Ti", "Ti", "Ti", "Ga", "Ga", "Ti", "Ti"], "cartesian_positions_angstrom": [[-1.228, 1.465, -14.051], [-5.948, 1.282, -14.029], [-5.803, 3.926, -13.877], [-1.21, 4.141, -13.853], [-7.714, 2.661, -12.144], [-3.067, 0.046, -12.156], [-4.562, 2.588, -11.966], [-9.216, 0.068, -11.93], [-1.559, 2.64, -11.766], [-6.169, 0.019, -11.764], [-9.226, 3.554, -10.418], [-6.155, 3.547, -10.412], [-3.086, 3.552, -10.41], [-7.689, 0.906, -10.402], [-4.618, 0.888, -10.399], [-1.535, 0.878, -10.39], [-4.595, 4.439, -9.747], [-7.703, 4.425, -9.745], [-1.551, 4.455, -9.74], [-3.088, 1.746, -9.735], [-6.162, 1.806, -9.732], [-9.206, 1.779, -9.728], [-7.692, 4.442, -7.873], [-4.617, 4.44, -7.873], [-1.539, 4.436, -7.868], [-3.078, 1.776, -7.866], [-6.154, 1.777, -7.864], [-9.23, 1.776, -7.862], [-6.154, -0.0, -7.231], [-1.54, 2.663, -7.227], [-9.231, -0.003, -7.228], [-4.616, 2.665, -7.226], [-3.079, 5.326, -7.227], [-7.692, 2.666, -7.224], [-6.155, 5.328, -5.349], [-7.693, 2.665, -5.346], [-3.078, 5.328, -5.348], [-4.616, 2.665, -5.347], [-0.002, -0.001, -5.348], [-1.54, 2.663, -5.347], [-7.692, 4.441, -4.712], [-0.001, 1.776, -4.712], [-4.616, 4.441, -4.712], [-6.154, 1.776, -4.712], [-1.539, 4.44, -4.712], [-3.078, 1.776, -4.712], [-7.692, 4.441, -2.831], [0.0, 1.776, -2.831], [-4.615, 4.441, -2.831], [-6.153, 1.776, -2.831], [-1.538, 4.441, -2.831], [-3.077, 1.776, -2.831], [0.0, 3.553, -2.204], [-1.538, 0.888, -2.204], [-6.153, 3.553, -2.204], [-7.692, 0.888, -2.204], [-3.077, 3.553, -2.204], [-4.615, 0.888, -2.204], [0.0, 3.553, -0.317], [-1.538, 0.888, -0.317], [-6.153, 3.553, -0.317], [-7.692, 0.888, -0.317], [-3.077, 3.553, -0.317], [-4.615, 0.888, -0.317], [-6.153, 5.329, 0.314], [-7.692, 2.664, 0.314], [-3.077, 5.329, 0.314], [-4.615, 2.664, 0.314], [0.0, 0.0, 0.314], [-1.538, 2.664, 0.314], [-6.153, 5.329, 2.206], [-7.692, 2.664, 2.206], [-3.077, 5.329, 2.206], [-4.615, 2.664, 2.206], [0.0, 0.0, 2.206], [-1.538, 2.664, 2.206], [0.0, 3.553, 2.831], [-1.538, 0.888, 2.831], [-6.153, 3.553, 2.831], [-7.692, 0.888, 2.831], [-3.077, 3.553, 2.831], [-4.615, 0.888, 2.831], [0.0, 3.552, 4.726], [-1.538, 0.889, 4.726], [-6.154, 3.554, 4.725], [-7.692, 0.889, 4.725], [-3.076, 3.553, 4.725], [-4.615, 0.889, 4.725], [-7.693, 4.442, 5.344], [-0.0, 1.775, 5.345], [-4.615, 4.44, 5.343], [-6.153, 1.777, 5.344], [-1.537, 4.442, 5.344], [-3.077, 1.777, 5.344], [-4.615, 4.44, 7.242], [-7.693, 4.443, 7.244], [-1.536, 4.444, 7.244], [-3.078, 1.779, 7.245], [-6.152, 1.778, 7.244], [-9.23, 1.777, 7.246], [-6.153, 5.329, 7.856], [-1.538, 2.668, 7.856], [-7.691, 2.667, 7.856], [-3.077, 5.33, 7.856], [-4.615, 2.666, 7.871], [-9.23, 5.33, 7.874], [-6.155, 5.327, 9.759], [-7.694, 2.67, 9.759], [-1.542, 2.67, 9.759], [-3.081, 5.327, 9.759], [-4.618, 2.664, 9.778], [-9.233, 5.326, 9.782], [-3.059, 1.765, 10.361], [-6.176, 1.764, 10.361], [-9.232, 1.797, 10.359], [-4.617, 4.462, 10.373], [-7.672, 4.431, 10.381], [-1.562, 4.432, 10.382], [-9.227, 0.032, 12.19], [-4.613, 2.656, 12.195], [-7.669, 2.607, 12.39], [-1.555, 2.609, 12.39], [-3.052, 0.056, 12.392], [-6.174, 0.057, 12.393], [-9.221, 3.828, 14.263], [-4.606, 4.137, 14.286], [-4.609, 1.434, 14.448], [-9.227, 1.197, 14.458], [-6.915, 3.979, 15.425], [-2.299, 3.978, 15.426], [-6.913, 1.315, 15.901], [-2.304, 1.316, 15.901], [-9.217, 2.655, 16.798], [-4.612, 2.715, 16.765], [-9.228, 5.244, 16.786], [-4.606, 5.299, 16.793], [-6.911, 2.693, 18.338], [-2.292, 2.696, 18.302], [-6.91, 5.276, 18.315], [-2.3, 5.28, 18.34], [-9.245, 1.252, 19.237], [-4.618, 1.392, 19.177], [-9.191, 3.905, 19.666], [-4.58, 4.065, 19.704]]}, "structure_relaxed_in_r2scan": {"lattice_angstrom": [[0.0, 5.329, 0.0], [-9.23, 0.0, 0.0], [3.76, -0.042, 34.702]], "species": ["Ti", "Ti", "Ga", "Ga", "Ti", "Ti", "Ti", "Ti", "Ti", "Ti", "C", "C", "C", "C", "C", "C", "Si", "Si", "Si", "Si", "Si", "Si", "C", "C", "C", "C", "C", "C", "Si", "Si", "Si", "Si", "Si", "Si", "C", "C", "C", "C", "C", "C", "Si", "Si", "Si", "Si", "Si", "Si", "C", "C", "C", "C", "C", "C", "Si", "Si", "Si", "Si", "Si", "Si", "C", "C", "C", "C", "C", "C", "Si", "Si", "Si", "Si", "Si", "Si", "C", "C", "C", "C", "C", "C", "Si", "Si", "Si", "Si", "Si", "Si", "C", "C", "C", "C", "C", "C", "Si", "Si", "Si", "Si", "Si", "Si", "C", "C", "C", "C", "C", "C", "Si", "Si", "Si", "Si", "Si", "Si", "C", "C", "C", "C", "C", "C", "Si", "Si", "Si", "Si", "Si", "Si", "Ti", "Ti", "Ti", "Ti", "Ti", "Ti", "Ga", "Ga", "Ti", "Ti", "Ti", "Ti", "Ga", "Ga", "Ti", "Ti", "Ti", "Ti", "Ti", "Ti", "Ti", "Ti", "Ga", "Ga", "Ti", "Ti"], "cartesian_positions_angstrom": [[-1.446, 1.583, -14.007], [-6.106, 1.19, -13.999], [-6.066, 3.835, -13.844], [-1.461, 4.243, -13.815], [-7.686, 2.612, -11.982], [-3.051, 0.084, -11.978], [-4.577, 2.594, -11.958], [-9.219, 0.074, -11.93], [-1.526, 2.656, -11.742], [-6.142, 0.024, -11.756], [-9.21, 3.557, -10.402], [-6.139, 3.54, -10.403], [-3.071, 3.558, -10.404], [-7.684, 0.893, -10.388], [-4.595, 0.887, -10.386], [-1.524, 0.879, -10.371], [-4.588, 4.429, -9.756], [-7.69, 4.427, -9.758], [-1.528, 4.454, -9.749], [-3.076, 1.767, -9.747], [-6.141, 1.795, -9.749], [-9.202, 1.775, -9.743], [-7.68, 4.44, -7.874], [-4.607, 4.439, -7.873], [-1.529, 4.437, -7.869], [-3.067, 1.777, -7.867], [-6.143, 1.774, -7.869], [-9.22, 1.777, -7.865], [-6.144, -0.001, -7.239], [-1.53, 2.663, -7.236], [-9.22, -0.002, -7.238], [-4.606, 2.664, -7.235], [-3.069, 5.328, -7.238], [-7.681, 2.665, -7.235], [-6.148, 5.329, -5.347], [-7.686, 2.665, -5.346], [-3.072, 5.328, -5.347], [-4.61, 2.664, -5.345], [0.005, -0.0, -5.347], [-1.534, 2.664, -5.346], [-7.687, 4.441, -4.717], [0.004, 1.776, -4.717], [-4.611, 4.441, -4.717], [-6.149, 1.776, -4.716], [-1.534, 4.44, -4.717], [-3.072, 1.776, -4.716], [-7.692, 4.441, -2.831], [0.0, 1.776, -2.831], [-4.615, 4.441, -2.831], [-6.153, 1.776, -2.831], [-1.538, 4.441, -2.831], [-3.077, 1.776, -2.831], [0.0, 3.553, -2.204], [-1.538, 0.888, -2.204], [-6.153, 3.553, -2.204], [-7.692, 0.888, -2.204], [-3.077, 3.553, -2.204], [-4.615, 0.888, -2.204], [0.0, 3.553, -0.317], [-1.538, 0.888, -0.317], [-6.153, 3.553, -0.317], [-7.692, 0.888, -0.317], [-3.077, 3.553, -0.317], [-4.615, 0.888, -0.317], [-6.153, 5.329, 0.314], [-7.692, 2.664, 0.314], [-3.077, 5.329, 0.314], [-4.615, 2.664, 0.314], [0.0, 0.0, 0.314], [-1.538, 2.664, 0.314], [-6.153, 5.329, 2.206], [-7.692, 2.664, 2.206], [-3.077, 5.329, 2.206], [-4.615, 2.664, 2.206], [0.0, 0.0, 2.206], [-1.538, 2.664, 2.206], [0.0, 3.553, 2.831], [-1.538, 0.888, 2.831], [-6.153, 3.553, 2.831], [-7.692, 0.888, 2.831], [-3.077, 3.553, 2.831], [-4.615, 0.888, 2.831], [0.001, 3.55, 4.718], [-1.538, 0.887, 4.718], [-6.153, 3.552, 4.718], [-7.69, 0.888, 4.718], [-3.075, 3.551, 4.718], [-4.615, 0.887, 4.718], [-7.693, 4.441, 5.344], [0.001, 1.772, 5.346], [-4.614, 4.438, 5.344], [-6.151, 1.776, 5.345], [-1.536, 4.44, 5.344], [-3.077, 1.776, 5.345], [-4.614, 4.437, 7.233], [-7.693, 4.44, 7.233], [-1.535, 4.44, 7.233], [-3.078, 1.775, 7.235], [-6.149, 1.774, 7.235], [-9.229, 1.769, 7.236], [-6.153, 5.325, 7.858], [-1.537, 2.664, 7.854], [-7.69, 2.664, 7.851], [-3.075, 5.325, 7.856], [-4.614, 2.665, 7.879], [-9.229, 5.322, 7.886], [-6.152, 5.323, 9.743], [-7.69, 2.666, 9.733], [-1.536, 2.665, 9.737], [-3.073, 5.322, 9.74], [-4.612, 2.666, 9.779], [-9.228, 5.32, 9.787], [-3.046, 1.757, 10.372], [-6.181, 1.761, 10.372], [-9.226, 1.806, 10.375], [-4.612, 4.476, 10.399], [-7.658, 4.416, 10.41], [-1.569, 4.418, 10.41], [-9.228, 0.026, 12.17], [-4.61, 2.635, 12.184], [-7.661, 2.555, 12.441], [-1.559, 2.552, 12.427], [-3.078, 0.082, 12.395], [-6.148, 0.086, 12.383], [-9.244, 3.776, 14.279], [-4.632, 4.224, 14.288], [-4.629, 1.566, 14.464], [-9.233, 1.108, 14.473], [-6.937, 3.995, 15.442], [-2.326, 3.972, 15.434], [-6.928, 1.332, 15.926], [-2.315, 1.321, 15.915], [-9.223, 2.684, 16.847], [-4.628, 2.717, 16.78], [-9.236, 5.281, 16.782], [-4.613, 5.313, 16.826], [-6.924, 2.71, 18.372], [-2.323, 2.683, 18.308], [-6.944, 5.312, 18.338], [-2.301, 5.27, 18.364], [-9.248, 1.311, 19.239], [-4.623, 1.352, 19.216], [-9.224, 3.973, 19.738], [-4.619, 4.027, 19.758]]}}, {"contact_face": "(0001)", "contact_strains_percent": [-6.2, -6.2], "area_angstrom2": 24.6, "formula": "C28Ga5Si27Ti20", "electron_barrier_eV": 0.72, "hole_barrier_eV": 2.19, "interface_energy_J_per_m2": -0.06, "rough_electron_barrier_at_the_opposite_face_eV": 0.34, "k_mesh": [6, 6, 1], "largest_force_eV_per_angstrom": 0.097, "relaxation_settled": true, "thickest_mixed_layer_angstrom": 1.2, "contact_atoms": 25, "contact_atoms_over_3.6_angstrom_from_the_semiconductors": 15, "structure_from_the_learned_potential": {"lattice_angstrom": [[0.0, 5.329, 0.0], [-4.615, -2.664, 0.0], [-0.028, -0.064, 38.723]], "species": ["Ga", "Ti", "Ti", "Ti", "Ti", "Ti", "C", "C", "C", "Si", "Si", "Si", "C", "C", "C", "Si", "Si", "Si", "C", "C", "C", "Si", "Si", "Si", "C", "C", "C", "Si", "Si", "Si", "C", "C", "C", "Si", "Si", "Si", "C", "C", "C", "Si", "Si", "Si", "C", "C", "C", "Si", "Si", "Si", "C", "C", "C", "Si", "Si", "Si", "C", "C", "C", "Si", "Si", "Si", "Ti", "Ti", "Ti", "C", "Ga", "Ti", "Ti", "Ti", "Ga", "Ti", "Ti", "Ti", "Ti", "Ti", "Ga", "Ti", "Ga", "Ti", "Ti", "Ti"], "cartesian_positions_angstrom": [[-1.528, -0.859, -14.112], [-3.095, 1.738, -14.061], [-4.596, -0.94, -14.262], [-1.509, 2.701, -11.96], [-3.054, -0.049, -11.935], [-0.046, 5.328, -11.932], [-3.078, -1.779, -10.406], [-1.539, 0.891, -10.407], [-4.613, 0.886, -10.406], [-3.074, 1.776, -9.738], [-1.538, 4.438, -9.734], [-0.002, 1.777, -9.732], [-3.078, 1.776, -7.869], [-4.616, -0.889, -7.866], [-1.539, -0.889, -7.867], [-1.54, 2.664, -7.226], [-3.077, -0.001, -7.226], [-4.616, -2.666, -7.226], [-3.078, -0.0, -5.348], [-0.001, -0.001, -5.348], [-1.54, 2.664, -5.348], [-0.001, 1.776, -4.712], [-1.539, 4.44, -4.712], [-3.077, 1.776, -4.711], [0.0, 1.776, -2.831], [-1.538, 4.441, -2.831], [-3.077, 1.776, -2.831], [-1.538, 0.888, -2.204], [-3.077, -1.776, -2.204], [0.0, 3.553, -2.204], [-1.538, 0.888, -0.317], [-3.077, -1.776, -0.317], [0.0, 3.553, -0.317], [-3.077, 0.0, 0.314], [0.0, 0.0, 0.314], [-1.538, 2.664, 0.314], [-3.077, 0.0, 2.206], [0.0, 0.0, 2.206], [-1.538, 2.664, 2.206], [-1.538, 0.888, 2.831], [-3.077, -1.776, 2.831], [0.0, 3.553, 2.831], [-1.538, 0.889, 4.726], [-3.077, -1.776, 4.726], [-0.0, 3.553, 4.726], [0.0, 1.777, 5.345], [-1.539, 4.441, 5.344], [-3.077, 1.776, 5.343], [-3.077, 1.778, 7.242], [-1.539, 4.442, 7.245], [-4.615, -0.887, 7.248], [-3.075, 0.005, 7.862], [-4.614, 2.663, 7.862], [-1.542, 2.666, 7.862], [-3.075, 0.007, 9.77], [-1.549, 2.667, 9.769], [-4.615, 2.657, 9.77], [-4.617, -0.888, 10.332], [-1.541, 4.442, 10.372], [-3.079, 1.776, 10.404], [-1.476, 2.692, 12.333], [-0.047, 0.041, 12.335], [-3.084, -0.064, 12.337], [-0.004, 1.776, 13.503], [-1.546, -0.885, 14.752], [-1.533, 1.679, 14.917], [-3.955, 0.482, 14.922], [-3.777, -2.15, 14.929], [-0.009, 1.776, 17.308], [-2.3, 3.122, 17.332], [-2.31, 0.416, 17.326], [-0.033, 4.449, 17.332], [-1.535, 1.776, 19.699], [-3.868, -2.205, 19.706], [-1.55, 4.438, 19.761], [-3.863, 0.436, 19.7], [-0.012, 1.786, 21.886], [-2.333, 3.073, 22.277], [-2.316, 0.426, 22.236], [0.0, 4.46, 22.265]]}, "structure_relaxed_in_r2scan": {"lattice_angstrom": [[0.0, 5.329, 0.0], [-4.615, -2.664, 0.0], [-0.014, -0.062, 38.69]], "species": ["Ga", "Ti", "Ti", "Ti", "Ti", "Ti", "C", "C", "C", "Si", "Si", "Si", "C", "C", "C", "Si", "Si", "Si", "C", "C", "C", "Si", "Si", "Si", "C", "C", "C", "Si", "Si", "Si", "C", "C", "C", "Si", "Si", "Si", "C", "C", "C", "Si", "Si", "Si", "C", "C", "C", "Si", "Si", "Si", "C", "C", "C", "Si", "Si", "Si", "C", "C", "C", "Si", "Si", "Si", "Ti", "Ti", "Ti", "C", "Ga", "Ti", "Ti", "Ti", "Ga", "Ti", "Ti", "Ti", "Ti", "Ti", "Ga", "Ti", "Ga", "Ti", "Ti", "Ti"], "cartesian_positions_angstrom": [[-1.537, -0.874, -14.115], [-3.075, 1.764, -14.058], [-4.604, -0.903, -14.179], [-1.521, 2.713, -11.927], [-3.045, -0.041, -11.919], [-0.051, 5.32, -11.918], [-3.077, -1.778, -10.398], [-1.539, 0.889, -10.399], [-4.614, 0.888, -10.399], [-3.076, 1.776, -9.755], [-1.538, 4.44, -9.75], [-0.001, 1.776, -9.751], [-3.077, 1.776, -7.872], [-4.615, -0.889, -7.869], [-1.538, -0.889, -7.869], [-1.539, 2.664, -7.237], [-3.077, -0.0, -7.237], [-4.615, -2.665, -7.237], [-3.077, -0.0, -5.346], [0.001, -0.0, -5.346], [-1.539, 2.664, -5.346], [-0.0, 1.776, -4.716], [-1.538, 4.441, -4.717], [-3.076, 1.776, -4.716], [0.0, 1.776, -2.831], [-1.538, 4.441, -2.831], [-3.077, 1.776, -2.831], [-1.538, 0.888, -2.204], [-3.077, -1.776, -2.204], [0.0, 3.553, -2.204], [-1.538, 0.888, -0.317], [-3.077, -1.776, -0.317], [0.0, 3.553, -0.317], [-3.077, 0.0, 0.314], [0.0, 0.0, 0.314], [-1.538, 2.664, 0.314], [-3.077, 0.0, 2.206], [0.0, 0.0, 2.206], [-1.538, 2.664, 2.206], [-1.538, 0.888, 2.831], [-3.077, -1.776, 2.831], [0.0, 3.553, 2.831], [-1.539, 0.888, 4.719], [-3.077, -1.777, 4.719], [-0.001, 3.552, 4.719], [-0.0, 1.776, 5.346], [-1.539, 4.44, 5.345], [-3.077, 1.776, 5.345], [-3.078, 1.777, 7.235], [-1.539, 4.442, 7.234], [-4.616, -0.887, 7.238], [-3.075, 0.003, 7.866], [-4.616, 2.663, 7.866], [-1.542, 2.667, 7.866], [-3.072, 0.007, 9.757], [-1.544, 2.67, 9.756], [-4.615, 2.661, 9.758], [-4.616, -0.884, 10.355], [-1.539, 4.443, 10.393], [-3.076, 1.78, 10.422], [-1.476, 2.68, 12.366], [-0.035, 0.055, 12.359], [-3.111, -0.06, 12.361], [-0.009, 1.781, 13.537], [-1.545, -0.883, 14.76], [-1.533, 1.696, 14.964], [-3.938, 0.473, 14.972], [-3.787, -2.16, 14.964], [-0.008, 1.778, 17.323], [-2.291, 3.136, 17.305], [-2.306, 0.407, 17.299], [-0.043, 4.45, 17.307], [-1.534, 1.785, 19.696], [-3.871, -2.196, 19.703], [-1.549, 4.444, 19.746], [-3.862, 0.432, 19.696], [-0.016, 1.783, 21.913], [-2.335, 3.085, 22.191], [-2.312, 0.42, 22.16], [-0.017, 4.447, 22.194]]}}], "notes_on_the_results": {"notes": ["a negative interface energy may mean that the two crystals gain by reacting, or may come from where a free chemical potential was put in its range. The barrier is that of the arrangements found, and another search could give a different one", "the search could add or remove atoms at the chemical potentials given, as if from a reservoir, and the interface energy includes what that gained; had the two crystals been their only source, with pure elements left over, the same cells would give 0.76 J/m², or less if those elements reacted in turn"]}, "run_times": ["structure search with the learned potential PET-MAD, 2 runs (80 to 144 atoms): 344 to 518 s each on 16 vCPUs (AMD EPYC).", "r²SCAN relaxation in our DFT code, 2 runs (80 to 144 atoms): 135 to 292 s each on 16 vCPUs (AMD EPYC, Intel Xeon).", "r²SCAN single point in our DFT code (144 atoms): 1,170 s on 16 vCPUs (Intel Xeon).", "r²SCAN single point in our DFT code (80 atoms): 122 s on 16 vCPUs (Intel Xeon)."]}